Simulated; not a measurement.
{"formula": "Sc10Ga3Bi3", "space_group": "P-62m", "property": "magnetic ground state among collinear orders", "method": {"name": "r²SCAN", "program": "dft", "known_error": "On metals with no moment on V to Ni or in an f shell in our tests, it told rightly whether a magnet has a net moment or is an antiferromagnet in 4 of 7, gave moments to 7 of 18 that have no magnetic order, and made weak magnets' moments several times too large. Its competing phases and elements may have used any of our builds. Put on one zero, their energies agreed within 0.13 meV per atom in nine of ten, but about one magnetic run in fifty ended in another state."}, "notes": ["The moments are spins alone, and a site's is that within a sphere whose radius is about 0.4 of its atom's shortest bond.", "A label such as Sc2 counts that element's sites, in the structure's order.", "The values with spin–orbit coupling rest on a further run, with no atom moved and the spins started along c. All the others leave it out."], "caution": "Some of these results are doubtful; see the notes after them.", "structure": {"cell": {"a": 8.286, "c": 6.086}, "sites": [["Sc", "3f", 0.2388, 0, 0], ["Sc", "3g", 0.7663, 0, 0.5], ["Sc", "4h", "1/3", "2/3", 0.2327], ["Ga", "3f", 0.61, 0, 0], ["Bi", "3g", 0.3994, 0, 0.5]], "relaxed_in": "r²SCAN", "starting_structure": "a calculated one from the Alexandria database"}, "values": {"magnetic_order": "ferromagnetic", "kind_of_order_is_decided_in_this_method": false, "net_moment_μB_per_formula_unit": 0.8, "magnetisation_T": 0.026, "site_moments_μB": {"Sc2": 0.1, "Sc3": 0.05}, "spin_polarisation_at_fermi_level_percent": -1, "with_spin_orbit": {"net_spin_moment_μB_per_formula_unit": 1.15}, "without_it_on_the_same_k_points": {"net_spin_moment_μB_per_formula_unit": 1.15}, "list_of_orders": [{"order": "parallel spins", "energy_meV_per_magnetic_atom": -2.1}, {"order": "no moments", "energy_meV_per_magnetic_atom": 0}]}, "ground_state": {"method": "r²SCAN", "program": "dft", "energy_above_hull_meV_per_atom": 9}, "notes_on_the_results": {"notes": ["By their coarse meshes of k-points, the list's energies can be several meV off.", "The polarisation is averaged over about 0.1 eV, and is negative since it favours the minority spin.", "The magnetic order is undecided, since the lowest states are too close to rank with confidence. One of them has no moments, and the values are for another. DFT often gives a metal weak moments that the real one lacks, so this one's may not be real.", "No state is clearly lower than this one, of those found from eight collinear starts. The list's distances and energies, per magnetic atom, are from rougher runs with fewer k-points, on the structure relaxed from parallel spins. With the full k-points, and relaxed only where that promised a gain, the best other state lies 1.2 meV per magnetic atom higher. One rougher run, whose opposed spins are slight within the atomic spheres, ended 0.7 meV per magnetic atom above parallel spins, and isn't counted among the other states. The atoms that count as magnetic here are 3/10 of the Sc.", "Its states at the Fermi level have no value with spin–orbit coupling, since the ground state and the further runs with it and without it don't all have the same net moment, which may or may not be the coupling's doing."]}}